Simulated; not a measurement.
{"material": "amorphous SiO₂/largely crystalline HfO₂ with an oxide layer of 75% Ga and 25% Sn", "family": "dipole layers between amorphous silica and largely crystalline hafnia", "design": {"dopant": "Ga", "codopant": "Sn", "share": 25}, "added_cations_1e14_per_cm2": {"Ga": 5.44, "Sn": 1.81}, "method": "Learned potentials made this structure. NEP89 quenched the two films, and PET-MAD relaxed them, and then, with every mass set to 25 u, melted the middle of the stack at 5000 K, held it at 3200 K for 4.5 ps, cooled it to 1400 K in 9 ps and then to 100 K, and relaxed it. r²SCAN at 500 eV (PAW, Γ point, dipole correction) then relaxed it for up to 12 steps, towards 0.12 eV/Å. Atoms tagged 0 stayed where the potentials put them, and those tagged 2 moved as one body. The undoped stacks' and crystalline oxides' values were calculated beforehand in the DFT code, with the same PAW files. A threshold shift is the vacuum step of a blank, which is the same stack with a layer of HfO₂, less this stack's.", "check_against_measurements": "This method missed its check: for six elements, differences between mean shifts were 0.32 V off, where 0.25 was allowed and predicting no change gives 0.44. That supports a large change's direction, and not its size. The other quantities are unchecked. No measured shift was compared for Ga. No measured shift was compared for Sn.", "limits": "There is no silicon channel, gate metal or fixed charge, and the layer was put at the interface by hand. The potentials have no explicit long-range electrostatics. PET-MAD's energies favour large dipoles more than r²SCAN's do, so it probably exaggerates differences between layers. The slab's free faces can set its gap. The melt's height is fixed by an assumed volume for each oxide, which the added thickness mostly repeats.", "note": "This is one small glass. Its step scatters from glass to glass by 0.6 to 1.2 V, depending on the layer, so only the mean of many is a prediction. A state's shares are as the DFT code divides it among the atoms, and another division would give other shares.", "zero_of_the_shifts": "The blank only adds HfO₂ to HfO₂, which should shift nothing, yet its vacuum step lies 0.26 ± 0.05 V from that of the stack with no layer, for an unknown cause. So the zero of these shifts is unsure by about that much, and those from the blank were mostly more negative than the measured ones.", "threshold_shift_of_all_cells_V": {"mean": 0.078, "standard_error": 0.067, "cells": 119, "mean_from_the_stack_with_no_layer": 0.344}, "r2SCAN": {"vacuum_step_hafnia_less_silica_eV": -1.247, "slab_gap_eV": 3.081, "highest_filled_state_shares": {"Si": 0.0, "O": 0.94, "Hf": 0.01, "Sn": 0.0, "Ga": 0.05}, "lowest_empty_state_shares": {"Si": 0.04, "O": 0.55, "Hf": 0.09, "Sn": 0.23, "Ga": 0.08}, "threshold_shift_V": -0.001, "largest_force_left_eV_per_angstrom": 0.117, "dopants": {"Ga": {"effective_coordination_number": 4.33, "oxygen_bond_angstrom": 1.897, "share_of_its_oxygens_on_Si": 0.19, "share_of_its_oxygens_on_Hf": 0.86}, "Sn": {"effective_coordination_number": 4.71, "oxygen_bond_angstrom": 2.017, "share_of_its_oxygens_on_Si": 0.5, "share_of_its_oxygens_on_Hf": 0.5}}, "Si_O_Si_bridges": 42, "oxygens_on_one_Si": 12, "O_O_bonds": 0}, "structure_from_the_learned_potentials": {"cell_angstrom": [10.5, 10.5, 29.0], "elements": "Si O O O O O O Si O Si O O Si O Si Si O O O O O O O Si O Si Si Si O Si O O Si O Si O O O Si Si O O O O O O Si Si O O O O O O Si Si O O O O O Si Si O O O O Si O Si O Si Hf O O Hf O O Hf Hf Hf O O Hf O O Hf O O O O O O Hf Hf O O Hf O O O O O O O O Hf O O Hf O O Hf Hf O O Hf O O O O O O Hf O Hf O O O Hf O O O Hf Hf Hf Hf O O O O O Hf Hf O O O O O O Sn Ga Sn Ga O O Ga Ga O Ga O O Ga O O", "tags": "111010101010111010011001010101100011111010010110000111001101001101000001211112221112221121212212111211121112221221221211222121111212212121212222111111111111111111111", "positions_angstrom": [[6.993, 4.235, 12.067], [4.78, 0.786, 11.825], [8.259, 4.846, 12.862], [4.388, 4.452, 6.266], [4.036, 7.648, 10.558], [7.135, 4.186, 6.198], [2.58, 4.632, 11.164], [8.097, 5.47, 6.574], [6.79, 2.796, 12.756], [2.338, 1.19, 6.01], [6.515, 1.24, 10.002], [5.652, 2.505, 7.643], [5.579, 7.826, 9.868], [6.792, 6.717, 10.093], [9.84, 5.127, 12.695], [0.326, 8.301, 8.635], [9.333, 8.247, 12.606], [5.387, 7.601, 8.243], [7.51, 8.94, 7.177], [7.286, 0.348, 12.486], [3.491, 7.053, 13.574], [2.685, 3.723, 7.978], [7.8, 0.941, 7.767], [1.558, 3.354, 11.368], [9.202, 10.196, 5.621], [6.204, 0.233, 11.255], [0.176, 9.542, 5.953], [2.324, 4.232, 15.23], [9.549, 5.746, 5.873], [3.32, 1.018, 11.16], [10.073, 6.074, 11.4], [5.148, 8.707, 5.981], [6.307, 1.23, 8.415], [0.181, 9.492, 7.567], [2.568, 8.489, 10.614], [1.926, 5.871, 15.302], [9.878, 8.266, 9.942], [2.743, 10.014, 11.096], [7.265, 5.319, 9.319], [5.132, 10.328, 6.238], [5.616, 5.093, 12.188], [1.743, 5.409, 6.038], [5.978, 4.854, 8.48], [3.03, 4.018, 13.821], [0.517, 6.892, 7.845], [3.445, 1.677, 9.661], [2.669, 7.311, 14.957], [0.481, 6.482, 6.271], [0.49, 7.967, 5.485], [2.345, 2.781, 5.552], [3.814, 0.568, 5.692], [6.1, 9.224, 10.574], [1.879, 8.507, 9.167], [0.308, 3.828, 12.342], [2.765, 4.144, 6.408], [6.256, 7.944, 6.913], [7.496, 4.238, 10.506], [6.64, 6.386, 14.83], [8.501, 5.274, 8.149], [9.24, 9.661, 15.066], [6.557, 0.323, 5.575], [7.849, 10.387, 6.506], [7.469, 1.585, 13.627], [1.427, 7.863, 11.619], [1.267, 0.123, 5.38], [1.147, 2.829, 9.846], [5.297, 0.058, 7.863], [2.272, 2.344, 8.723], [1.971, 1.234, 7.594], [5.749, 4.013, 7.089], [7.004, 6.656, 6.294], [10.286, 7.682, 11.437], [10.075, 2.168, 23.184], [1.997, 3.966, 19.874], [4.643, 2.044, 17.992], [0.288, 5.784, 19.532], [9.878, 7.693, 19.383], [3.677, 3.917, 23.611], [2.234, 7.415, 22.089], [4.825, 5.665, 23.177], [10.341, 5.667, 16.122], [9.829, 2.113, 17.557], [4.656, 7.706, 19.388], [10.073, 5.667, 23.193], [6.075, 5.666, 21.592], [6.117, 0.415, 23.558], [3.416, 3.66, 18.368], [1.077, 0.891, 15.471], [8.925, 7.418, 23.62], [3.832, 7.511, 16.151], [8.928, 0.424, 23.619], [2.027, 0.392, 19.982], [8.926, 3.916, 23.614], [4.823, 9.162, 23.183], [0.699, 9.272, 19.42], [0.824, 9.16, 21.608], [1.249, 6.003, 17.762], [8.501, 3.635, 18.161], [6.58, 4.396, 17.675], [0.868, 3.919, 23.557], [4.729, 0.324, 19.878], [10.056, 5.982, 14.097], [10.332, 9.77, 17.613], [3.352, 9.164, 21.795], [7.205, 7.391, 19.87], [2.345, 9.183, 18.054], [8.497, 8.05, 14.428], [8.604, 2.168, 21.795], [0.868, 0.417, 23.558], [7.49, 7.417, 22.086], [7.374, 3.728, 19.905], [3.676, 7.415, 23.61], [10.075, 9.166, 23.195], [5.838, 5.656, 19.301], [8.603, 9.169, 21.808], [3.349, 5.666, 21.794], [0.684, 2.167, 19.475], [0.831, 2.166, 21.602], [8.742, 4.345, 16.131], [7.361, 1.573, 17.776], [0.823, 5.67, 21.606], [3.355, 2.164, 21.801], [6.117, 3.922, 23.558], [5.994, 2.077, 19.521], [3.677, 0.413, 23.614], [3.042, 7.277, 18.27], [6.656, 8.95, 15.199], [3.295, 3.871, 16.399], [6.595, 6.888, 17.45], [7.491, 0.418, 22.091], [4.869, 3.849, 19.806], [8.602, 5.668, 21.805], [6.116, 7.412, 23.554], [6.061, 9.222, 19.476], [7.488, 3.918, 22.086], [3.41, 0.429, 18.392], [4.823, 2.165, 23.19], [1.862, 7.355, 19.93], [6.077, 2.172, 21.607], [5.105, 9.843, 17.502], [0.867, 7.418, 23.567], [6.078, 9.161, 21.601], [2.239, 3.915, 22.085], [2.24, 0.414, 22.087], [9.99, 0.492, 19.784], [10.008, 3.818, 19.567], [6.472, 1.293, 14.898], [1.522, 8.389, 15.179], [4.114, 5.593, 18.217], [9.102, 7.256, 16.243], [6.616, 0.093, 16.418], [8.383, 7.52, 18.178], [3.738, 5.349, 12.564], [8.877, 0.4, 18.315], [7.253, 0.414, 20.016], [9.131, 5.649, 18.219], [7.157, 5.345, 16.21], [5.674, 7.577, 15.928], [2.12, 2.022, 18.097], [10.27, 2.107, 15.503], [8.926, 1.953, 14.231], [0.756, 3.752, 15.486], [0.436, 9.764, 15.822], [2.346, 2.039, 11.983], [7.681, 9.387, 17.952]]}, "structure_after_r2SCAN": {"cell_angstrom": [10.5, 10.5, 29.0], "elements": "Si O O O O O O Si O Si O O Si O Si Si O O O O O O O Si O Si Si Si O Si O O Si O Si O O O Si Si O O O O O O Si Si O O O O O O Si Si O O O O O Si Si O O O O Si O Si O Si Hf O O Hf O O Hf Hf Hf O O Hf O O Hf O O O O O O Hf Hf O O Hf O O O O O O O O Hf O O Hf O O Hf Hf O O Hf O O O O O O Hf O Hf O O O Hf O O O Hf Hf Hf Hf O O O O O Hf Hf O O O O O O Sn Ga Sn Ga O O Ga Ga O Ga O O Ga O O", "tags": "111010101010111010011001010101100011111010010110000111001101001101000001211112221112221121212212111211121112221221221211222121111212212121212222111111111111111111111", "positions_angstrom": [[7.154, 4.026, 11.955], [4.837, 0.752, 11.804], [8.389, 4.77, 12.682], [4.388, 4.452, 6.266], [4.061, 7.485, 10.499], [7.135, 4.186, 6.198], [2.587, 4.432, 11.008], [8.097, 5.47, 6.574], [7.054, 2.621, 12.727], [2.338, 1.19, 6.01], [6.518, 1.212, 9.989], [5.652, 2.505, 7.643], [5.598, 7.739, 9.853], [6.82, 6.643, 10.097], [9.974, 4.956, 12.504], [0.326, 8.301, 8.635], [9.459, 8.004, 12.581], [5.387, 7.601, 8.243], [7.51, 8.94, 7.177], [7.412, 0.167, 12.296], [3.652, 6.776, 13.289], [2.685, 3.723, 7.978], [7.8, 0.941, 7.767], [1.574, 3.158, 11.277], [9.202, 10.196, 5.621], [6.227, 0.148, 11.191], [0.176, 9.542, 5.953], [2.7, 3.737, 14.897], [9.549, 5.746, 5.873], [3.378, 0.917, 11.111], [10.237, 5.92, 11.231], [5.148, 8.707, 5.981], [6.307, 1.23, 8.415], [0.181, 9.492, 7.567], [2.634, 8.379, 10.554], [2.263, 5.368, 14.98], [9.903, 8.22, 9.95], [2.901, 9.889, 11.014], [7.294, 5.257, 9.308], [5.132, 10.328, 6.238], [5.766, 4.846, 12.028], [1.743, 5.409, 6.038], [5.978, 4.854, 8.48], [3.461, 3.632, 13.504], [0.517, 6.892, 7.845], [3.467, 1.68, 9.654], [2.921, 6.868, 14.729], [0.481, 6.482, 6.271], [0.49, 7.967, 5.485], [2.345, 2.781, 5.552], [3.814, 0.568, 5.692], [6.066, 9.156, 10.516], [1.894, 8.477, 9.135], [0.349, 3.616, 12.241], [2.765, 4.144, 6.408], [6.256, 7.944, 6.913], [7.608, 4.082, 10.381], [7.058, 5.943, 14.653], [8.501, 5.274, 8.149], [9.208, 9.238, 15.149], [6.557, 0.323, 5.575], [7.849, 10.387, 6.506], [7.718, 1.308, 13.474], [1.507, 7.768, 11.57], [1.267, 0.123, 5.38], [1.082, 2.7, 9.78], [5.297, 0.058, 7.863], [2.272, 2.344, 8.723], [1.971, 1.234, 7.594], [5.749, 4.013, 7.089], [7.004, 6.656, 6.294], [10.394, 7.533, 11.365], [10.642, 1.452, 22.841], [2.562, 3.212, 19.507], [5.197, 1.348, 17.625], [0.789, 5.126, 19.242], [10.412, 7.044, 19.108], [4.244, 3.201, 23.267], [2.802, 6.7, 21.746], [5.393, 4.949, 22.834], [10.74, 5.152, 15.872], [10.432, 1.662, 17.197], [5.145, 6.987, 19.093], [10.64, 4.952, 22.849], [6.642, 4.95, 21.249], [6.684, -0.301, 23.215], [3.951, 2.938, 17.983], [1.267, 0.282, 14.957], [9.492, 6.703, 23.276], [4.145, 6.931, 15.868], [9.496, -0.292, 23.276], [2.6, -0.284, 19.628], [9.493, 3.2, 23.271], [5.391, 8.447, 22.839], [1.251, 8.625, 19.118], [1.392, 8.445, 21.264], [1.724, 5.36, 17.461], [9.037, 3.008, 17.84], [7.067, 3.753, 17.404], [1.435, 3.203, 23.214], [5.293, -0.379, 19.504], [10.282, 5.728, 13.918], [10.771, 9.216, 17.408], [3.92, 8.448, 21.452], [7.732, 6.656, 19.56], [2.854, 8.491, 17.75], [8.696, 7.449, 14.324], [9.171, 1.453, 21.452], [1.436, -0.298, 23.214], [8.057, 6.702, 21.742], [7.941, 2.96, 19.576], [4.244, 6.7, 23.266], [10.643, 8.451, 22.851], [6.292, 5.0, 18.996], [9.17, 8.454, 21.465], [3.916, 4.95, 21.45], [1.228, 1.518, 19.089], [1.399, 1.451, 21.258], [9.153, 3.836, 15.802], [7.973, 0.891, 17.483], [1.39, 4.954, 21.262], [3.923, 1.449, 21.457], [6.685, 3.206, 23.214], [6.532, 1.414, 19.175], [4.245, -0.302, 23.27], [3.504, 6.56, 17.96], [6.868, 8.406, 14.803], [3.653, 3.304, 16.058], [6.957, 6.266, 17.193], [8.058, -0.297, 21.748], [5.398, 3.145, 19.46], [9.169, 4.953, 21.461], [6.684, 6.696, 23.21], [6.535, 8.49, 19.131], [8.055, 3.203, 21.742], [3.969, -0.284, 18.018], [5.391, 1.45, 22.846], [2.379, 6.651, 19.624], [6.645, 1.456, 21.264], [5.687, 9.118, 17.112], [1.434, 6.702, 23.224], [6.645, 8.446, 21.257], [2.806, 3.2, 21.741], [2.807, -0.301, 21.743], [10.553, -0.134, 19.552], [10.542, 3.175, 19.279], [6.822, 0.882, 14.772], [1.707, 7.842, 15.052], [4.586, 4.896, 17.894], [9.517, 6.757, 16.094], [7.318, -0.535, 16.028], [8.886, 6.874, 17.953], [3.888, 5.098, 12.284], [9.247, -0.351, 18.28], [7.822, -0.3, 19.676], [9.642, 5.012, 17.924], [7.529, 4.772, 15.954], [6.001, 7.128, 15.791], [2.669, 1.283, 17.698], [10.627, 1.639, 15.181], [9.23, 1.559, 13.961], [1.134, 3.26, 15.105], [0.607, 9.266, 15.591], [2.298, 1.833, 11.917], [8.156, 8.653, 17.724]]}, "run_times": ["melt and quench of 2 cells with the learned potential PET-MAD, 64 runs (165 atoms): 4,170 to 7,216 s each on 4 vCPUs (AMD EPYC).", "r²SCAN relaxation, 128 runs (165 atoms): 129 to 1,462 s each on 16 vCPUs (AMD EPYC, Intel Xeon).", "HSE06 single point, 4 runs (165 atoms): 573 to 1,313 s each on 16 vCPUs (AMD EPYC, Intel Xeon)."]}